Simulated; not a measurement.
{"formula": "TiMnRhPt", "space_group": "F-43m", "property": "Bader charges", "method": {"name": "r²SCAN, with Bader's analysis of the density", "program": "our DFT code", "known_error": "In our tests on over 100 crystals, our DFT code's and VASP's mean charges of an element differed by 0.01 e in the median, and by about 0.3 e at most, in perchlorates, where our DFT code's match a calculation with all the electrons."}, "notes": ["A Bader charge is not an oxidation state: in a salt it's usually smaller, and in an alloy it also counts how the atoms share the space.", "Our own script averages the atoms' charges, and gives any maximum of the density on a bond between two like atoms of a non-metal or metalloid to those atoms.", "Electrons between the atoms, as in an electride, count as an atom's unless the density has a maximum there.", "The values leave out spin–orbit coupling.", "The remaining notes are on the crystal's structure and ground state.", "r²SCAN can give a metal moments that are too large, or that the real one lacks, and can choose the wrong order."], "caution": "The crystal's structure or ground state is in some doubt; see the notes after the results.", "values": {"mean_charges_e": {"Ti": 1.58, "Mn": 0.85, "Rh": -0.91, "Pt": -1.52}, "mean_basin_volumes_Å3": {"Ti": 9.2, "Mn": 10.6, "Rh": 18.3, "Pt": 21.4}}, "structure": {"cell": {"a": 6.197}, "sites": [["Ti", "4a", 0, 0, 0], ["Mn", "4b", 0.5, 0.5, 0.5], ["Rh", "4c", 0.25, 0.25, 0.25], ["Pt", "4d", 0.75, 0.75, 0.75]], "relaxed_in": "r²SCAN", "starting_structure": "a calculated one from the Alexandria database"}, "ground_state": {"method": "r²SCAN", "program": "our DFT code", "energy_above_hull_meV_per_atom": 57, "magnetic_order": "ferromagnetic", "kind_of_order_is_decided_in_this_method": false}, "notes_on_the_results": {"notes": ["The remaining notes are on the crystal's structure and ground state.", "The search of magnetic orders also led to another form, with space group I-4m2 and 14.84 Å³ per atom, which is 5 meV per atom lower.", "The magnetic order is undecided, since the lowest states are too close to rank with confidence."]}, "run_times": {"this_property": ["Our DFT code, r²SCAN single point with Bader charges (4 atoms, 15×15×15 k-mesh, spin-polarised): 47 s on 4 vCPUs (AMD EPYC)."]}}